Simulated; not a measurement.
{"formula": "RbAgMnSe2", "space_group": "Cmme", "property": "magnetic ordering temperature, exchange couplings and magnons", "method": {"name": "r²SCAN linear response, with a classical Monte Carlo", "program": "The DFT code and UppASD 6.0.2", "known_error": "On insulators it came within a fifth of the measured ordering temperature for 10 of 16 in our first test, but within a quarter for only 3 of 11 in a second, where it gave 0.5 to 5 times the measured one."}, "notes": ["The spins are turned slightly, with all the electrons free to relax, and the energy is mapped on E = −Σ J e·e over pairs of unit vectors, so a positive J favours parallel spins.", "The magnons are from linear spin-wave theory without anisotropy.", "The response is on a k-mesh of 40 points, with 212 empty bands and a smearing of 0.05 eV.", "The Curie–Weiss temperature is much rougher than an ordering temperature, and can have the wrong sign where couplings compete.", "A coupling's neighbours are the number of such pairs that an atom of its first site has, on average.", "With the same couplings, quantum spins S would have mean-field and Curie–Weiss temperatures (S + 1)/S times as large as these classical ones.", "For Cr, Mn, Fe and Ni, r²SCAN's couplings are about 1.1 to 1.7 times too strong (judging by Alaei et al., arXiv:2504.15764). Classical spins order too low, which partly hides that in the temperature.", "The remaining notes are on the crystal's structure and ground state.", "Without a U, the gap in r²SCAN+rVV10 of a compound with moments on an open d shell can be several times too narrow.", "r²SCAN+rVV10 can choose the wrong magnetic order, or give one to a crystal that really has none."], "caution": "Some of these results are doubtful; see the notes after them.", "structure": {"cell": {"a": 5.983, "b": 14.194, "c": 6.275}, "sites": [["Rb", "4g", 0, 0.25, 0.2306], ["Ag", "4c", 0, 0, 0], ["Mn", "4b", 0.25, 0, 0.5], ["Se", "8m", 0, 0.1139, 0.7016]], "relaxed_in": "r²SCAN+rVV10", "starting_structure": "a calculated one from the Alexandria database"}, "values": {"neel_temperature_K": 202, "mean_field_temperature_K": 855, "curie_weiss_temperature_K": -899, "model_keeps_the_order": true, "magnon_bandwidth_meV": 91, "fastest_magnon_speed_km_per_s": 42, "slowest_magnon_speed_km_per_s": 11, "mean_spins_with_what_they_induce_μB": {"Mn": 4.8}, "chief_couplings": [{"pair": "Mn–Mn", "distance_Å": 2.99, "neighbours": 2, "spins": "opposed", "J_meV": -108.6}, {"pair": "Mn–Mn", "distance_Å": 5.98, "neighbours": 2, "spins": "parallel", "J_meV": -1.5}, {"pair": "Mn–Mn", "distance_Å": 7.1, "neighbours": 2, "spins": "opposed", "J_meV": -2.1}, {"pair": "Mn–Mn", "distance_Å": 8.67, "neighbours": 4, "spins": "opposed", "J_meV": -0.8}]}, "ground_state": {"method": "r²SCAN+rVV10", "program": "dft", "energy_above_hull_meV_per_atom": 10, "magnetic_order": "antiferromagnetic"}, "notes_on_the_results": {"notes": ["In this calculation it is an insulator.", "All of one atom's couplings add up to: Mn +221 meV. In such a sum each counts as positive where it favours this order. The model fades them out between 7 and 14 Å, and each sum is of the faded ones, though the chief couplings are given whole. In the model, parallel spins lie 227 meV per spin above this order, with the structure held.", "In the model this order is stable against every small turn, so no spiral, canting or other order lies lower.", "In one direction its order has next to no stiffness, since its layers or chains are hardly coupled or since couplings cancel, and a lone layer or chain of such spins never quite orders. So the Monte Carlo's figure is only an estimate: the temperature at which the order spreads across the finite sample that was simulated, or across one of its layers. Whether and where the real crystal orders would depend on its anisotropy and on quantum fluctuations, which are left out."]}, "run_times": {"this_property": ["r²SCAN single point (20 atoms, 45 k-points, spin-polarised, light settings): 7 s on 16 vCPUs (AMD EPYC).", "r²SCAN single point with exchange couplings (20 atoms, 40 k-points, spin-polarised): 2.8 min on 16 vCPUs (AMD EPYC).", "UppASD, classical Heisenberg Monte Carlo temperature scan with the model's ground state and spin waves (4 spins and 164 couplings per cell, supercells of some thousands of spins): 26 s on 16 vCPUs (AMD EPYC).", "Together these used 53 vCPU-minutes."]}}